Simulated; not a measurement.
{"formula": "MgZr(BO3)2", "space_group": "R-3", "property": "relaxed structure and formation energy", "method": {"name": "r²SCAN", "program": "dft", "known_error": "On oxides and halides in our tests, it missed measured formation enthalpies by 0.07 eV per atom and volumes by 1% on average. Its competing phases and elements may have used one too. Put on one zero, their energies agreed within 0.13 meV per atom in nine of ten, but about one magnetic run in fifty ended in another state."}, "notes": ["A learned potential took the relaxation's first steps, and DFT finished it. No distortion of lower symmetry was looked for, except any that an order of spins or orbitals brings, so the crystal may be unstable against one.", "The hull is built from a list of measured and predicted phases of these elements, in the same method. Most of those were relaxed by a learned potential and then loosely by DFT, which in a few left the potential's cell as it was.", "In our tests the cohesive energies of 22 transition metals missed by 0.4 eV per atom on average, and a compound carries its elements' errors in proportion.", "Our list of phases has no other structure of this formula, so none was compared.", "The gap in r²SCAN is typically 20 to 30% too narrow, by our tests."], "values": {"formation_energy_eV_per_atom": -3.04, "energy_above_hull_meV_per_atom": 16, "cohesive_energy_eV_per_atom": 6.72, "band_gap_eV": 4.84, "gap_is_direct": false, "least_direct_gap_eV": 4.92, "density_g_per_cm3": 3.91, "volume_Å3_per_atom": 9.89, "magnetic_order": "none", "dimensions_of_bonding": 3, "is_polar": false, "nearest_neighbours_Å": {"B–O": 1.38, "Zr–O": 2.11, "Mg–O": 2.12}, "neighbours": {"Mg": "6 O at 2.12 Å [MgO₆ octahedron]", "Zr": "6 O at 2.11 Å [ZrO₆ octahedron]", "B": "3 O at 1.38 Å", "O": "1 B at 1.38 Å, 1 Zr at 2.11 Å and 1 Mg at 2.12 Å"}, "shortest_distances_of_other_pairs_Å": {"Mg–Zr": 3.73}, "lowest_mixture_of_other_formulas": [{"formula": "MgB4O7", "space_group": "Pbca", "share_of_atoms": 0.4, "formation_energy_eV_per_atom": -2.694, "structure_is_from": "the Materials Project"}, {"formula": "ZrO2", "space_group": "P2_1/c", "share_of_atoms": 0.3, "formation_energy_eV_per_atom": -3.742, "structure_is_from": "the Materials Project"}, {"formula": "Mg2B2O5", "space_group": "P2_1/c", "share_of_atoms": 0.3, "formation_energy_eV_per_atom": -2.85, "structure_is_from": "the Materials Project"}], "energy_above_that_mixture_meV_per_atom": 16}, "structure": {"cell": {"a": 4.753, "c": 15.169}, "sites": [["Mg", "3a", 0, 0, 0], ["Zr", "3b", 0, 0, 0.5], ["B", "6c", 0, 0, 0.2515], ["O", "18f", 0.0021, 0.2908, 0.2502]], "relaxed_in": "r²SCAN", "before_relaxation": {"source": "a calculated one, made by putting other elements into a structure from the Materials Project or the Crystallography Open Database and relaxing it with the learned potential PET-OMat", "space_group": "R-3", "cell": {"a": 4.794, "c": 15.339}, "sites": [["Mg", "3a", 0, 0, 0], ["Zr", "3b", 0, 0, 0.5], ["B", "6c", 0, 0, 0.251], ["O", "18f", 0.0052, 0.292, 0.25]]}}, "notes_on_the_results": {"notes": ["Through its 6 O, Mg shares corners with 6 Zr and 6 B. Through its 6 O, Zr shares corners with 6 Mg and 6 B. Through its 3 O, B shares corners with 3 Mg and 3 Zr.", "The formation energy is relative to hcp Mg, ω-Zr (lower in r²SCAN than its usual form), α-rhombohedral B and O₂ molecules.", "No moments survive from a start with parallel spins.", "The band gap is indirect, from the zone-boundary point k = (0.5, 0, 0.5) to the zone-boundary point k = (0, 0.5, 1). The least direct gap lies at the zone-boundary point k = (0.5, 0, 0.5). Here k is in the reciprocal axes of the conventional cell."]}, "run_times": {"relaxation_and_ground_state": ["The learned potential PET-MAD, first guess at the structure, which DFT may not use (10 atoms): 13 s on 4 vCPUs (AMD EPYC).", "r²SCAN single point, 2 runs (10 atoms): 5 s (432 k-points) and 6 s (100 k-points, spin-polarised) on 4 vCPUs.", "r²SCAN relaxation (10 atoms, 100 k-points, 6 steps): 6 s on 4 vCPUs (Intel Xeon 6975P-C).", "r²SCAN single point with band energies, 3 runs (10 atoms, 100 k-points): from 4 s (bands at 59 k-points) to 7 s (bands at 139 k-points) on 4 vCPUs (AMD EPYC), summing to 15 s.", "Together these used 3.0 vCPU-minutes."]}}